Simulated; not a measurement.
{"material": "amorphous SiO₂/largely crystalline HfO₂ with an oxide layer of 75% Pr and 25% Sc", "family": "dipole layers between amorphous silica and largely crystalline hafnia", "design": {"dopant": "Pr", "codopant": "Sc", "share": 25}, "added_cations_1e14_per_cm2": {"Pr": 5.44, "Sc": 1.81}, "method": "Learned potentials made this structure. NEP89 quenched the two films, and PET-MAD relaxed them, and then, with every mass set to 25 u, melted the middle of the stack at 5000 K, held it at 3200 K for 4.5 ps, cooled it to 1400 K in 9 ps and then to 100 K, and relaxed it. r²SCAN in our DFT code at 500 eV (PAW, Γ point, dipole correction) then relaxed it for up to 12 steps, towards 0.12 eV/Å. Atoms tagged 0 stayed where the potentials put them, and those tagged 2 moved as one body. The undoped stacks' and crystalline oxides' values were calculated beforehand in our DFT code, with the same PAW files. A threshold shift is the vacuum step of a blank, which is the same stack with a layer of HfO₂, less this stack's. The learned potential is poor for open 4f shells, so it melted La in place of Pr, and only the DFT relaxation tells the two apart. There Pr is trivalent, with its 4f electrons held in the core, so their levels are left out of the gap.", "check_against_measurements": "This method missed its check: for six elements, differences between mean shifts were 0.32 V off, where 0.25 was allowed and predicting no change gives 0.44. That supports a large change's direction, and not its size. The other quantities are unchecked. No measured shift was compared for Pr. Measured with Sc alone, in other stacks: −0.05 V for a whole film of its oxide, with fixed charge taken out (Adachi et al., ECS Transactions 11(4), 157, 2007).", "limits": "There is no silicon channel, gate metal or fixed charge, and the layer was put at the interface by hand. The potentials have no explicit long-range electrostatics. PET-MAD's energies favour large dipoles more than r²SCAN's do, so it probably exaggerates differences between layers. The slab's free faces can set its gap. The melt's height is fixed by an assumed volume for each oxide, which the added thickness mostly repeats.", "note": "This is one small glass. Its step scatters from glass to glass by 0.6 to 1.2 V, depending on the layer, so only the mean of many is a prediction. A state's shares are as our DFT code divides it among the atoms, and another division would give other shares.", "caution": "Some of these results are doubtful; see the notes after them.", "zero_of_the_shifts": "The blank only adds HfO₂ to HfO₂, which should shift nothing, yet its vacuum step lies 0.26 ± 0.05 V from that of the stack with no layer, for an unknown cause. So the zero of these shifts is unsure by about that much, and those from the blank were mostly more negative than the measured ones.", "threshold_shift_of_all_cells_V": {"mean": -0.651, "standard_error": 0.072, "cells": 128, "mean_from_the_stack_with_no_layer": -0.387}, "r2SCAN": {"vacuum_step_hafnia_less_silica_eV": -2.11, "slab_gap_eV": 4.189, "highest_filled_state_shares": {"O": 0.94, "Si": 0.0, "Hf": 0.05, "Sc": 0.0, "Pr": 0.01}, "lowest_empty_state_shares": {"O": 0.46, "Si": 0.0, "Hf": 0.45, "Sc": 0.0, "Pr": 0.08}, "threshold_shift_V": 0.166, "largest_force_left_eV_per_angstrom": 0.094, "dopants": {"Pr": {"effective_coordination_number": 5.48, "oxygen_bond_angstrom": 2.383, "share_of_its_oxygens_on_Si": 0.35, "share_of_its_oxygens_on_Hf": 0.71}, "Sc": {"effective_coordination_number": 4.78, "oxygen_bond_angstrom": 2.056, "share_of_its_oxygens_on_Si": 0.2, "share_of_its_oxygens_on_Hf": 0.7}}, "Si_O_Si_bridges": 41, "oxygens_on_one_Si": 14, "O_O_bonds": 0}, "structure_from_the_learned_potentials": {"cell_angstrom": [10.5, 10.5, 30.0], "elements": "O O O O O Si Si O Si Si Si Si O O O O O O Si O O O Si O Si Si O Si Si O O O O O O Si O O O O Si O O O O Si Si Si O O O Si Si Si O O O O O O O Si O O O Si O O Si Si O O Hf Hf O Hf Hf O Hf O O O O O Hf O O O O Hf O O Hf Hf Hf Hf Hf O Hf O O Hf Hf O O O O O O O O Hf O O Hf O Hf O O O O O Hf O O Hf O O O O O Hf O O O O Hf O Hf O O O Hf O Sc O O O O Pr O O O Pr Sc O O Pr O O Pr Pr O Pr", "tags": "11100010101011010011110001001100010111001110101101010011110111000111000021212112221112111112212111112221211122222222222121111112212221112112122211111111111111111111", "positions_angstrom": [[7.376, 0.38, 10.367], [1.027, 7.901, 9.852], [7.967, 6.699, 12.653], [3.056, 2.138, 5.615], [9.836, 2.84, 7.907], [6.588, 8.017, 8.864], [7.647, 6.262, 11.126], [6.633, 6.939, 7.66], [2.601, 8.221, 9.596], [5.746, 5.693, 7.172], [6.032, 3.444, 11.585], [9.728, 3.36, 6.353], [9.601, 9.664, 10.773], [3.152, 6.679, 14.204], [7.892, 8.933, 8.71], [1.084, 0.397, 12.178], [4.562, 0.267, 6.782], [6.863, 2.815, 7.848], [4.173, 9.232, 12.119], [2.517, 2.585, 11.59], [6.694, 2.087, 12.243], [9.049, 6.426, 10.291], [1.737, 2.535, 6.448], [1.404, 1.349, 7.524], [3.181, 6.99, 7.028], [0.206, 6.477, 10.166], [0.522, 5.616, 8.857], [4.098, 9.515, 7.649], [10.182, 9.985, 12.26], [4.534, 8.431, 15.701], [2.936, 9.624, 8.8], [5.341, 8.984, 8.538], [10.031, 4.957, 6.478], [0.014, 2.827, 12.42], [1.696, 6.51, 6.626], [1.027, 1.953, 11.524], [3.334, 8.406, 11.042], [1.134, 9.422, 15.337], [3.284, 7.019, 8.662], [5.412, 4.876, 8.533], [4.286, 7.613, 17.205], [0.548, 1.759, 10.003], [7.005, 4.724, 11.282], [1.871, 3.975, 7.217], [4.742, 3.794, 12.516], [6.883, 3.196, 6.253], [0.058, 8.352, 14.761], [3.313, 3.084, 12.928], [3.531, 8.483, 6.526], [2.41, 4.167, 13.739], [0.426, 2.668, 5.492], [3.868, 8.063, 14.264], [5.512, 3.273, 8.648], [0.095, 1.511, 8.48], [5.029, 8.114, 13.043], [4.725, 3.934, 15.876], [0.795, 5.853, 11.494], [0.268, 6.786, 14.942], [6.562, 4.777, 6.123], [4.946, 0.008, 11.522], [6.59, 7.255, 10.323], [8.591, 10.114, 9.564], [9.449, 0.382, 8.382], [4.343, 6.039, 6.448], [8.344, 2.953, 5.645], [6.536, 0.515, 11.767], [5.483, 2.856, 10.178], [3.112, 6.538, 16.854], [0.892, 5.282, 7.318], [4.426, 1.811, 6.406], [4.299, 2.592, 7.829], [5.72, 2.302, 5.558], [7.45, 1.82, 24.077], [3.763, 2.643, 20.4], [2.197, 0.676, 24.497], [0.596, 8.213, 20.325], [3.949, 1.827, 24.077], [2.132, 1.478, 20.112], [0.165, 2.929, 16.888], [2.194, 5.93, 24.505], [0.446, 3.08, 22.498], [9.197, 8.37, 24.446], [7.21, 4.237, 18.655], [10.488, 6.594, 19.257], [2.312, 0.067, 18.614], [5.701, 0.676, 24.5], [6.123, 1.689, 17.318], [3.987, 3.626, 18.681], [0.723, 9.241, 18.592], [7.23, 3.141, 20.431], [8.068, 1.542, 19.513], [0.444, 5.605, 22.69], [3.944, 7.08, 24.075], [2.207, 0.579, 14.819], [9.197, 9.738, 22.968], [5.91, 5.801, 19.233], [7.394, 8.414, 20.334], [5.673, 4.426, 20.833], [9.166, 5.166, 18.876], [5.785, 7.178, 20.706], [9.194, 5.928, 24.508], [0.446, 1.823, 24.078], [5.698, 9.741, 22.972], [4.037, 6.39, 19.223], [5.696, 5.932, 24.504], [2.16, 7.016, 20.682], [7.365, 9.504, 18.597], [4.168, 0.967, 18.87], [7.449, 0.355, 22.68], [5.696, 3.118, 24.452], [9.198, 3.115, 24.46], [2.196, 9.744, 22.968], [2.193, 8.371, 24.44], [0.446, 8.331, 22.488], [7.447, 7.077, 24.077], [0.446, 0.358, 22.682], [9.196, 4.487, 22.985], [7.456, 3.078, 22.499], [5.693, 8.372, 24.446], [2.315, 9.514, 20.659], [3.947, 8.332, 22.488], [2.331, 4.062, 20.89], [3.135, 5.028, 15.446], [7.822, 6.695, 19.333], [0.792, 1.935, 15.056], [6.177, 0.591, 19.09], [8.982, 1.82, 16.229], [7.451, 8.327, 22.49], [3.946, 5.604, 22.692], [5.727, 9.656, 20.7], [3.95, 0.358, 22.684], [5.697, 4.492, 22.982], [2.198, 3.117, 24.452], [0.204, 3.719, 18.829], [9.018, 4.186, 20.763], [9.198, 0.368, 13.143], [0.445, 7.079, 24.074], [3.78, 8.78, 18.308], [3.883, 8.023, 20.396], [9.195, 0.671, 24.498], [9.254, 9.238, 20.809], [7.448, 5.604, 22.691], [2.194, 4.49, 22.981], [3.948, 3.08, 22.495], [4.25, 2.337, 17.168], [8.571, 3.771, 14.27], [2.918, 0.79, 16.638], [5.705, 1.852, 20.637], [10.404, 8.603, 13.106], [7.274, 3.548, 16.147], [9.288, 4.534, 16.947], [3.516, 1.774, 13.87], [3.209, 9.455, 13.532], [9.338, 10.198, 17.402], [9.492, 2.04, 14.046], [5.733, 6.897, 17.424], [9.131, 8.796, 15.492], [10.403, 5.173, 13.357], [1.845, 4.04, 16.6], [6.904, 10.015, 12.959], [2.093, 5.296, 18.919], [0.008, 2.082, 20.4], [0.592, 1.25, 18.0], [7.292, 8.256, 14.11]]}, "structure_after_r2SCAN": {"cell_angstrom": [10.5, 10.5, 30.0], "elements": "O O O O O Si Si O Si Si Si Si O O O O O O Si O O O Si O Si Si O Si Si O O O O O O Si O O O O Si O O O O Si Si Si O O O Si Si Si O O O O O O O Si O O O Si O O Si Si O O Hf Hf O Hf Hf O Hf O O O O O Hf O O O O Hf O O Hf Hf Hf Hf Hf O Hf O O Hf Hf O O O O O O O O Hf O O Hf O Hf O O O O O Hf O O Hf O O O O O Hf O O O O Hf O Hf O O O Hf O Sc O O O O Pr O O O Pr Sc O O Pr O O Pr Pr O Pr", "tags": "11100010101011010011110001001100010111001110101101010011110111000111000021212112221112111112212111112221211122222222222121111112212221112112122211111111111111111111", "positions_angstrom": [[7.558, 0.375, 10.491], [1.12, 7.868, 9.952], [8.055, 6.86, 12.629], [3.056, 2.138, 5.615], [9.836, 2.84, 7.907], [6.588, 8.017, 8.864], [7.72, 6.387, 11.127], [6.633, 6.939, 7.66], [2.662, 8.219, 9.614], [5.746, 5.693, 7.172], [6.131, 3.586, 11.508], [9.728, 3.36, 6.353], [9.723, 9.565, 10.734], [3.778, 6.616, 13.985], [7.892, 8.933, 8.71], [1.256, 0.299, 12.084], [4.562, 0.267, 6.782], [6.863, 2.815, 7.848], [4.428, 9.29, 11.976], [2.643, 2.543, 11.482], [6.883, 2.295, 12.139], [9.087, 6.566, 10.248], [1.737, 2.535, 6.448], [1.404, 1.349, 7.524], [3.181, 6.99, 7.028], [0.232, 6.468, 10.176], [0.522, 5.616, 8.857], [4.098, 9.515, 7.649], [10.433, 9.787, 12.184], [5.009, 8.448, 15.504], [2.936, 9.624, 8.8], [5.341, 8.984, 8.538], [10.031, 4.957, 6.478], [0.164, 2.673, 12.396], [1.696, 6.51, 6.626], [1.174, 1.862, 11.459], [3.516, 8.432, 10.988], [1.402, 9.407, 15.22], [3.284, 7.019, 8.662], [5.412, 4.876, 8.533], [4.775, 7.613, 16.986], [0.592, 1.717, 9.982], [7.098, 4.851, 11.225], [1.871, 3.975, 7.217], [4.825, 3.904, 12.419], [6.883, 3.196, 6.253], [0.484, 8.184, 14.638], [3.456, 3.087, 12.79], [3.531, 8.483, 6.526], [2.563, 4.161, 13.632], [0.426, 2.668, 5.492], [4.353, 8.061, 14.067], [5.512, 3.273, 8.648], [0.095, 1.511, 8.48], [5.438, 8.249, 12.815], [5.134, 3.939, 15.651], [0.757, 5.732, 11.463], [0.927, 6.675, 14.842], [6.562, 4.777, 6.123], [5.115, 0.115, 11.394], [6.602, 7.315, 10.333], [8.657, 10.069, 9.58], [9.449, 0.382, 8.382], [4.343, 6.039, 6.448], [8.344, 2.953, 5.645], [6.639, 0.708, 11.81], [5.521, 2.891, 10.176], [3.601, 6.52, 16.664], [0.892, 5.282, 7.318], [4.426, 1.811, 6.406], [4.299, 2.592, 7.829], [5.72, 2.302, 5.558], [7.976, 1.879, 23.82], [4.216, 2.643, 20.165], [2.723, 0.735, 24.239], [1.104, 8.201, 20.076], [4.475, 1.886, 23.819], [2.59, 1.475, 19.941], [0.585, 2.888, 16.692], [2.72, 5.989, 24.247], [0.972, 3.139, 22.241], [9.723, 8.429, 24.189], [7.707, 4.289, 18.406], [11.029, 6.591, 18.97], [2.768, 0.088, 18.441], [6.227, 0.735, 24.243], [6.532, 1.716, 17.086], [4.408, 3.597, 18.439], [1.243, 9.204, 18.346], [7.73, 3.201, 20.184], [8.581, 1.594, 19.304], [0.97, 5.664, 22.432], [4.47, 7.139, 23.817], [2.517, 0.527, 14.67], [9.723, 9.796, 22.71], [6.448, 5.877, 19.01], [7.922, 8.489, 20.073], [6.223, 4.513, 20.6], [9.681, 5.204, 18.604], [6.308, 7.274, 20.444], [9.72, 5.987, 24.25], [0.972, 1.882, 23.82], [6.224, 9.8, 22.714], [4.557, 6.354, 19.037], [6.222, 5.991, 24.246], [2.654, 7.004, 20.44], [7.874, 9.562, 18.328], [4.636, 0.95, 18.65], [7.975, 0.414, 22.422], [6.222, 3.177, 24.194], [9.724, 3.174, 24.202], [2.722, 9.803, 22.711], [2.719, 8.43, 24.183], [0.972, 8.39, 22.23], [7.973, 7.136, 23.819], [0.972, 0.417, 22.424], [9.722, 4.546, 22.728], [7.982, 3.137, 22.241], [6.219, 8.431, 24.189], [2.815, 9.508, 20.415], [4.473, 8.391, 22.231], [2.838, 4.092, 20.645], [3.544, 5.033, 15.239], [8.371, 6.76, 19.098], [1.077, 1.863, 14.875], [6.665, 0.638, 18.85], [9.342, 1.73, 16.103], [7.977, 8.386, 22.233], [4.472, 5.663, 22.434], [6.291, 9.748, 20.47], [4.476, 0.417, 22.427], [6.223, 4.551, 22.724], [2.724, 3.176, 24.194], [0.681, 3.745, 18.592], [9.525, 4.246, 20.51], [9.4, -0.026, 13.216], [0.971, 7.138, 23.816], [4.283, 8.757, 18.1], [4.371, 8.007, 20.155], [9.721, 0.73, 24.24], [9.789, 9.287, 20.542], [7.975, 5.663, 22.433], [2.72, 4.55, 22.723], [4.474, 3.139, 22.237], [4.637, 2.328, 16.914], [8.863, 3.617, 14.134], [3.3, 0.765, 16.446], [6.19, 1.937, 20.354], [10.817, 8.414, 12.976], [7.638, 3.531, 16.036], [9.763, 4.512, 16.684], [3.748, 1.788, 13.715], [3.522, 9.414, 13.437], [9.875, 10.104, 17.153], [9.663, 1.837, 13.971], [6.23, 6.921, 17.201], [9.542, 8.513, 15.394], [10.719, 4.97, 13.412], [2.298, 3.971, 16.418], [6.869, 10.527, 13.224], [2.594, 5.286, 18.67], [0.445, 2.128, 20.157], [1.014, 1.236, 17.852], [7.696, 8.628, 13.958]]}, "notes_on_the_results": {"known_limit": "Where our DFT code holds a lanthanide's 4f shell in the core, it uses pslibrary's PAW files with an added f projector. That projector was set by agreement with VASP, so a repeat in VASP isn't wholly independent. "}, "run_times": ["melt and quench of 2 cells with the learned potential PET-MAD, 64 runs (164 atoms): 2,229 to 6,141 s each on 4 vCPUs (AMD EPYC, Intel Xeon).", "r²SCAN relaxation in our DFT code, 128 runs (164 atoms): 141 to 1,591 s each on 16 vCPUs (AMD EPYC, Intel Xeon).", "HSE06 single point in our DFT code, 4 runs (164 atoms): 401 to 1,098 s each on 16 vCPUs (AMD EPYC, Intel Xeon)."]}